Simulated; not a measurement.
{"formula": "PtAuIn", "space_group": "Pmc2_1", "property": "electric field gradients and quadrupole couplings", "method": {"name": "r²SCAN", "program": "dft", "known_error": "These runs use's own PAW data, which differ from the ground state's."}, "notes": ["The gradients are for atoms at rest. Vzz is the tensor's principal value of largest size. A coupling is the size of eQVzz/h, for the isotope's tabulated quadrupole moment Q (Stone, IAEA, INDC(NDS)-0833, 2021). A site's number counts its element's sites in the structure's order.", "Spin–orbit coupling is left out, which can move the gradients at and beside Pt, Au and In. In our tests it moved some heavy elements' by next to nothing, and Bi's in Bi₂Se₃ by over half.", "At Pt, In1 and In2, a coarser mesh of k-points may change the gradient by up to a quarter, or by 0.04 × 10²¹ V/m² where it is small.", "We haven't compared a gradient at Pt with measurement, so the known error doesn't cover it."], "values": {"sites": {"Pt": {"Vzz_1e21_V_per_m2": -7.94, "asymmetry": 0.38}, "Au1": {"Vzz_1e21_V_per_m2": 35.7, "asymmetry": 0.68, "Vzz_axis": "along b", "isotope": "197Au", "quadrupole_coupling_size_MHz": 472, "highest_NQR_line_MHz": 254}, "Au2": {"Vzz_1e21_V_per_m2": 35.6, "asymmetry": 0.69, "Vzz_axis": "along c", "isotope": "197Au", "quadrupole_coupling_size_MHz": 471, "highest_NQR_line_MHz": 254}, "In1": {"Vzz_1e21_V_per_m2": 30.2, "asymmetry": 0.4, "isotope": "115In", "quadrupole_coupling_size_MHz": 563, "highest_NQR_line_MHz": 92.6}, "In2": {"Vzz_1e21_V_per_m2": 29.4, "asymmetry": 0.4, "isotope": "115In", "quadrupole_coupling_size_MHz": 549, "highest_NQR_line_MHz": 90.3}}}, "structure": {"cell": {"a": 5.788, "b": 4.652, "c": 9.324}, "sites": [["Pt", "4c", 0.25, 0.0085, 0], ["Au", "2a", 0, 0.0517, 0.2501], ["Au", "2b", 0.5, 0.4927, 0.5333], ["In", "2a", 0, 0.4926, 0.4962], ["In", "2b", 0.5, 0.0052, 0.7512]], "relaxed_in": "r²SCAN", "starting_structure": "a calculated one from the Alexandria database"}, "ground_state": {"method": "r²SCAN", "program": "dft", "energy_above_hull_meV_per_atom": 62, "magnetic_order": "none"}, "notes_on_the_results": {"notes": ["By Löwdin's projections in the DFT code, Au1's d orbitals hold 9.70 electrons, and dxy + dx²−y² − (dxz + dyz)/2 − dz² is −0.08, with z along the axis of Vzz; Au2's d orbitals hold 9.70 electrons, and dxy + dx²−y² − (dxz + dyz)/2 − dz² is −0.08, with z along the axis of Vzz. These counts move charge from anions to cations, so they compare only between sites with like neighbours, and to about 0.03 electron. A positive imbalance makes Vzz more positive, but uneven p orbitals, which aren't counted, often outweigh it.", "The gradient at Pt is what is left of large parts that cancel.", "The gradient at Au1 and Au2 is less sure than the known error says. Those of linear gold(I) were 11 to 38% too small, and those of square-planar gold(III) up to 1.9 mm/s off, most of all where the measured one is near zero."]}, "run_times": {"this_property": ["r²SCAN single point with electric field gradients (12 atoms, 720 k-points): 2.5 min on 4 vCPUs (Intel Xeon).", "r²SCAN single point with electric field gradients on a coarser k-mesh as a check (12 atoms, 378 k-points): 2.0 min on 4 vCPUs (Intel Xeon).", "r²SCAN single point (12 atoms, 378 k-points): 28 s on 16 vCPUs (Intel Xeon).", "Together these used 26 vCPU-minutes."]}}